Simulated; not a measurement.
{"formula": "RbLaHgTe3", "space_group": "Cmcm", "property": "band gap", "method": {"name": "HSE06, without phonons or spin–orbit coupling, but for the values that name the coupling", "program": "dft", "known_error": "In our tests on 150 semiconductors to which it gave 1 to 4 eV, HSE06 missed the measured gap by 0.3 eV on average, and was up to about 1 eV too narrow in ionic ones."}, "notes": ["The change that spin–orbit coupling makes to the gap is from HSE06 made self-consistent with it.", "In our tests on 16 gaps under 4 eV, HSE06 with the coupling was 0.2 eV narrower than measured on average, and it can be 1 eV narrower in an ionic crystal."], "values": {"band_gap_eV": 1.75, "gap_type": "direct", "valence_top_at": "Γ", "conduction_bottom_at": "Γ", "least_direct_gap_eV": 1.75, "band_gap_with_spin_orbit_eV": 1.51, "least_direct_gap_with_spin_orbit_eV": 1.51}, "structure": {"cell": {"a": 4.621, "b": 15.892, "c": 12.085}, "sites": [["Rb", "4c", 0, 0.2482, 0.25], ["La", "4a", 0, 0, 0], ["Hg", "4c", 0, 0.5401, 0.25], ["Te", "4c", 0, 0.9266, 0.25], ["Te", "8f", 0, 0.3636, 0.5555]], "relaxed_in": "r²SCAN+rVV10", "starting_structure": "a calculated one from the Alexandria database"}, "ground_state": {"method": "r²SCAN+rVV10", "program": "dft", "energy_above_hull_meV_per_atom": 0, "band_gap_eV": 1.36, "band_gap_with_spin_orbit_eV": 1.16, "magnetic_order": "none"}, "run_times": {"this_property": ["HSE06 single point (12 atoms, 48 k-points): 34 s on 32 vCPUs (Intel Xeon).", "HSE06 single point (12 atoms, 12 k-points): 18 s on 16 vCPUs (Intel Xeon).", "HSE06+SOC single point (12 atoms, 12 k-points): 4.3 min on 16 vCPUs (Intel Xeon).", "Together these used 91 vCPU-minutes."]}}